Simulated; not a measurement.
{"formula": "NbGe2", "space_group": "P6_222", "property": "core-level shift in X-ray photoemission", "of": {"line": "Ge 3d", "reference": "germanium, in space group 227"}, "method": {"name": "r²SCAN without spin–orbit coupling, with a core electron lifted to the Fermi level on one atom in a supercell of 54 atoms, and the valence electrons relaxed (ΔSCF). Our own script subtracts the reference crystal's result", "program": "VASP 6.6.1, with our DFT code and pydefect 0.10.1 for a charged supercell's images", "known_error": "In our tests on 43 lines of metals it missed the measured shifts by 0.3 eV on average, and Pd's and Pt's in intermetallics were about 0.6 too high."}, "notes": ["The reference is counted from its valence band's top, so the shift is higher than it would be from its Fermi level, by up to its gap. The reference's hole is corrected for its periodic images, and that is subtracted with it.", "A positive shift is a higher binding energy than the reference's. The initial-state part is from the level's depth in the ground state, and the screening part is positive where the hole is screened less well than in the reference. Satellites, vibrations and surfaces are left out.", "The level's depth is from the crystal's own cell, and the screening part from two runs of the supercell with the same settings, with the hole and without. There the hole's atom is a species of its own, and the others may have softer PAW files.", "The reference was calculated at its measured structure."], "structure": {"cell": {"a": 4.979, "c": 6.776}, "sites": [["Nb", "3c", 0.5, 0, 0], ["Ge", "6i", 0.1633, 0.3266, 0]], "relaxed_in": "r²SCAN", "starting_structure": "a calculated one from the Materials Project"}, "values": {"binding_energy_from_the_fermi_level_eV": 28.95, "binding_energy_shift_eV": -0.41, "initial_state_part_eV": -0.06, "screening_part_eV": -0.34, "counted_from": "the Fermi level", "reference_counted_from": "the valence band's top"}, "ground_state": {"method": "r²SCAN", "program": "our DFT code", "energy_above_hull_meV_per_atom": 0, "magnetic_order": "none"}, "run_times": {"this_property": ["Our DFT code, r²SCAN DFPT permittivity and Born charges with their ground state (2 atoms, 9×9×9 k-mesh, 9×9×9 k-mesh for the density and further k-points of its own for the field's response): 6 s on 4 vCPUs (AMD EPYC).", "pydefect, image-charge correction: 3 s on 4 vCPUs (AMD EPYC).", "Its runs, timed or not, include those on its reference."]}}